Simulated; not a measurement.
{"formula": "Mg16TaAl12", "space_group": "I-43m", "property": "orbital make-up of the electronic states", "method": {"name": "r²SCAN, with Löwdin's projections of the states", "program": "our DFT code", "known_error": "In our tests on 61 crystals, our DFT code and VASP agreed within 0.05 eV on a centre and 1 point on a share nine times in ten, but another choice of orbitals often changes a share by 10 to 60% of itself, and typically moves a centre by 0.1 eV, or by 0.3 for an early metal's d and 0.7 for a metal's p."}, "notes": ["Our DFT code projects the states on free atoms' orbitals, made orthogonal by Löwdin's method, and our own script averages over energy, so counts and shares are approximate.", "A shell's centre is the mean energy of the middle 80% of its filled states, over all its element's atoms, and its marks are the means around their 10% and 90% points. Its count includes its share of the bonds, so a formally empty shell has one too.", "Energies are from the Fermi level, and states are counted down to −17 eV. A shell may have gaps between its marks, so its centre is a mean and needn't be a level. Weight in a distant band can pull a mark far out, and the centre too.", "Densities of states are of both spins, and are converged to about 5%, except beside narrow peaks and in dips. Those at the Fermi level are averaged over about 0.1 eV, so beside a steep edge they take in its tail.", "These states are calculated without spin–orbit coupling, which would split Ta 5d."], "caution": "Some of these results are doubtful; see the notes after them.", "values": {"filled_shells": {"Ta 5d": {"electrons_per_atom": 4.3, "centre_eV": -2.01, "lower_mark_eV": -5.4, "upper_mark_eV": -0.3}, "Al 3p": {"electrons_per_atom": 3.0, "centre_eV": -3.43, "lower_mark_eV": -6.8, "upper_mark_eV": -1.0}}, "states_at_the_fermi_level_per_eV_per_atom": 0.47, "mean_states_per_eV_per_atom_in_ranges_from_the_fermi_level": {"−1.5 to 0 eV": 0.34, "−0.3 to 0 eV": 0.38, "0 to 0.3 eV": 0.45, "0 to 1.5 eV": 0.47}, "shares_at_the_fermi_level_percent": {"Al 3p": 32, "Ta 5d": 14, "the rest": 54}, "states_at_the_fermi_level_per_eV_per_atom_of_its_element": {"Ta 5d": 1.91, "Al 3p": 0.36}}, "structure": {"cell": {"a": 10.366}, "sites": [["Mg", "8c", 0.1715, 0.1715, 0.1715], ["Mg", "24g", 0.1432, 0.1432, 0.46], ["Ta", "2a", 0, 0, 0], ["Al", "24g", 0.0889, 0.0889, 0.7275]], "relaxed_in": "r²SCAN", "starting_structure": "a calculated one from the Alexandria database"}, "ground_state": {"method": "r²SCAN", "program": "our DFT code", "energy_above_hull_meV_per_atom": 69, "magnetic_order": "none"}, "notes_on_the_results": {"notes": ["Within 1.5 eV of the Fermi level the density of states, per eV and atom and averaged over about 0.1 eV, is highest (0.61) at +0.75 eV. Within 1.5 eV of the Fermi level it is lowest (0.18) at −0.95 eV.", "The rest of the states lies in shells that aren't named, such as most elements' outer s, or in no orbital, as between the atoms. At the Fermi level it is so large that the named shells are a poor description. Most metals' empty p shells aren't projected on, so their neighbours' counts and shares take in part of that weight.", "The remaining notes are on the crystal's structure and ground state.", "Learned potentials relaxed some other structures of this formula and put them higher, and DFT didn't calculate them, so one may still be lower."]}, "run_times": {"this_property": ["Our DFT code, r²SCAN single point with density of states (29 atoms, 5×5×5 k-mesh, 9×9×9 k-mesh for the density of states): 96 s on 16 vCPUs (Intel Xeon)."]}}